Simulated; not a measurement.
{"formula": "MgMnSe2", "space_group": "R-3m", "property": "orbital make-up of the electronic states", "method": {"name": "r²SCAN, with Löwdin's projections of the states", "program": "our DFT code", "known_error": "In our tests on 61 crystals, our DFT code and VASP agreed within 0.05 eV on a centre and 1 point on a share nine times in ten, but another choice of orbitals often changes a share by 10 to 60% of itself, and typically moves a centre by 0.1 eV, or by 0.3 for an early metal's d and 0.7 for a metal's p."}, "notes": ["Our DFT code projects the states on free atoms' orbitals, made orthogonal by Löwdin's method, and our own script averages over energy, so counts and shares are approximate.", "A shell's centre is the mean energy of the middle 80% of its filled states, over all its element's atoms, and its marks are the means around their 10% and 90% points. Its count includes its share of the bonds, so a formally empty shell has one too.", "Energies are from the valence-band top, and states are counted down to −12 eV, or −17 for Se 4p. A shell may have gaps between its marks, so its centre is a mean and needn't be a level. Weight in a distant band can pull a mark far out, and the centre too.", "The shares of the highest filled and the lowest empty state are means over any states that are degenerate with them. Those within 0.3 eV can differ, since a flatter band nearby can outweigh that state.", "The rest of the states lies in shells that aren't named, such as most elements' outer s, or in no orbital, as between the atoms. At the lowest empty state it is so large that the named shells are a poor description. Most metals' empty p shells aren't projected on, so their neighbours' counts and shares take in part of that weight.", "These states are calculated without spin–orbit coupling, which would split Se 4p.", "The remaining notes are on the crystal's structure and ground state.", "r²SCAN can choose the wrong magnetic order, or give one to a crystal that really has none."], "caution": "The crystal's structure or ground state is in some doubt; see the notes after the results.", "structure": {"cell": {"a": 3.865, "c": 18.921}, "sites": [["Mg", "3a", 0, 0, 0], ["Mn", "3b", 0, 0, 0.5], ["Se", "6c", 0, 0, 0.2495]], "relaxed_in": "r²SCAN", "starting_structure": "a calculated one from the Alexandria database"}, "values": {"filled_shells": {"Mn 3d": {"electrons_per_atom": 5.3, "centre_eV": -2.97, "lower_mark_eV": -4.2, "upper_mark_eV": -1.2}, "Se 4p": {"electrons_per_atom": 5.3, "centre_eV": -2.78, "lower_mark_eV": -4.8, "upper_mark_eV": -0.7}}, "shares_within_0.3_eV_of_the_valence_band_top_percent": {"Se 4p": 73, "Mn 3d": 24, "the rest": 4}, "shares_within_0.3_eV_of_the_conduction_band_bottom_percent": {"Mn 3d": 59, "Se 4p": 3, "the rest": 39}, "shares_of_the_highest_filled_state_percent": {"Se 4p": 74, "Mn 3d": 24, "the rest": 2}, "shares_of_the_lowest_empty_state_percent": {"Mn 3d": 3, "Se 4p": 2, "the rest": 95}}, "ground_state": {"method": "r²SCAN", "program": "our DFT code", "energy_above_hull_meV_per_atom": 37, "magnetic_order": "antiferromagnetic"}, "notes_on_the_results": {"notes": ["The remaining notes are on the crystal's structure and ground state.", "Another structure of this formula, one built by analogy with a form of MgZnSe₂, in space group Pna2_1, lies 31 meV per atom below the crystal.", "A non-collinear magnetic order, of which none was calculated, is likely to be lower.", "Without a U, the gap in r²SCAN of a compound with moments on an open d shell can be several times too narrow."]}, "run_times": {"this_property": ["Our DFT code, r²SCAN single point with density of states (16 atoms, 4×4×4 k-mesh, 567-point k-mesh for the density of states, spin-polarised): 56 s on 16 vCPUs (Intel Xeon)."]}}